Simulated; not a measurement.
{"formula": "YMn2Si3", "space_group": "Cmcm", "property": "plasma frequency and Fermi velocity", "method": {"name": "r²SCAN", "program": "The DFT code and BoltzTraP2 26.3.1", "known_error": "In our tests on 28 metals, its plasma frequencies missed the measured ones by 13% in the median and were mostly too high, most of all in the magnets Fe and FeSn, at 1.7 and 2.6 times the measured."}, "notes": ["BoltzTraP2 interpolated the bands from 1223 irreducible k-points. The sums over the Fermi surface are at 300 K, without spin–orbit coupling, averaged over magnetic domains. The plasma frequency is Drude's, unscreened. All electrons are taken to have one mean free path λ, which isn't calculated. Correlations that make electrons heavier are left out.", "These are the figures of the magnetic order that is given, and can change much with that order.", "The remaining notes are on the crystal's structure and ground state.", "r²SCAN can give a metal moments that are too large, or that the real one lacks, and can choose the wrong order."], "caution": "The crystal's structure or ground state is in some doubt; see the notes after the results.", "structure": {"cell": {"a": 9.495, "b": 7.486, "c": 5.103}, "sites": [["Y", "4c", 0, 0.1728, 0.25], ["Mn", "8e", 0.2958, 0, 0], ["Si", "4c", 0, 0.5671, 0.25], ["Si", "8g", 0.1848, 0.7808, 0.25]], "relaxed_in": "r²SCAN", "starting_structure": "a calculated one from the Alexandria database"}, "values": {"plasma_frequency_eV": 2.04, "rms_fermi_velocity_1e5_m_per_s": 2.74, "resistivity_times_mean_free_path_1e-16_ohm_m2": 35.4, "lowest_plasma_frequency_eV": 1.89, "highest_plasma_frequency_eV": 2.23, "resistivity_times_mean_free_path_along_best_axis_1e-16_ohm_m2": 29.2, "resistivity_times_mean_free_path_along_worst_axis_1e-16_ohm_m2": 40.1}, "ground_state": {"method": "r²SCAN", "program": "dft", "energy_above_hull_meV_per_atom": 72, "magnetic_order": "antiferromagnetic"}, "notes_on_the_results": {"notes": ["The plasma frequency is 2.23 eV along a, 1.97 along c and 1.89 along b, with a root mean square of 2.04. On their own k-mesh, these sums have 0.32 states per eV and atom at the Fermi level.", "The resistivity times λ is 29.2 × 10⁻¹⁶ Ω m² along a, 39.3 along c and 40.1 along b, with a harmonic mean of 35.4.", "The remaining notes are on the crystal's structure and ground state.", "In its magnetic order, a distortion shifts atoms by up to 0.03 Å, which is averaged out in the structure that is given."]}, "run_times": {"this_property": ["r²SCAN single point with band energies, 9 runs (24 atoms, 240 k-points, spin-polarised): from 47 s (bands at 68 k-points) to 3.0 min (bands at 320 k-points) on 16 vCPUs, summing to 16 min.", "BoltzTraP2, band interpolation and Boltzmann transport, 4 runs (24 atoms): from 5 s (18 bands, 68 irreducible k-points) to 13 s (20 bands, 1,223 irreducible k-points) on 4 vCPUs (AMD EPYC), summing to 28 s.", "Together these used 4.3 vCPU-hours."]}}